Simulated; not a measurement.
{"formula": "CdIn4P4S", "space_group": "R3m", "property": "electronic permittivity and Born charges", "method": {"name": "HSE06 perturbation theory, with the ions held, on the structure from r²SCAN+rVV10", "program": "dft", "known_error": "In our tests of HSE06 on 19 crystals without moments, the electronic permittivity was typically 2% from the measured one, and at worst 35% too low."}, "notes": ["The structure's stability wasn't tested in HSE06."], "caution": "Some of these results are doubtful; see the notes after them.", "values": {"electronic_permittivity": null, "refractive_index": null, "principal_refractive_indices": null, "birefringence": null, "reflectance_below_the_gap": null, "electronic_polarisability_Å3_per_formula_unit": null, "electronic_permittivity_tensor": null, "born_charges_e": null}, "structure": {"cell": {"a": 4.156, "c": 51.002}, "sites": [["Cd", "3a", 0, 0, 0], ["In", "3a", 0, 0, 0.1988], ["In", "3a", 0, 0, 0.3988], ["In", "3a", 0, 0, 0.5985], ["In", "3a", 0, 0, 0.7988], ["P", "3a", 0, 0, 0.0491], ["P", "3a", 0, 0, 0.2492], ["P", "3a", 0, 0, 0.4491], ["P", "3a", 0, 0, 0.8491], ["S", "3a", 0, 0, 0.6475]], "relaxed_in": "r²SCAN+rVV10", "starting_structure": "a calculated one, made by putting other elements into a structure from the Materials Project or the Crystallography Open Database and relaxing it with the learned potential PET-OMat"}, "ground_state": {"method": "r²SCAN+rVV10", "program": "dft", "energy_above_hull_meV_per_atom": 9, "magnetic_order": "none"}, "notes_on_the_results": {"notes": ["The numbers that follow are only as calculated, and are too unsure to count as results. The response to a field didn't converge with the k-points of our usual mesh, and no finer one was run.", "Electronic permittivity ε∞, with the ions held: 8.12 in the plane of a and b and 7.76 along c, with a mean of 8.00. Well below the gap and above the vibrations, the mean gives a refractive index of 2.828, and the birefringence is 0.064, with the lower index for a field along c.", "Born charges in e, as means over directions, with their range over an element's sites: Cd +2.24, In +2.47 to +2.79, P −2.49 to −2.40, S −2.64.", "Where the gap without exact exchange is narrow or closed, as it is here, HSE06's electronic permittivity can be far off.", "The remaining notes are on the crystal's structure and ground state.", "At its size, the gap in r²SCAN+rVV10 is typically 20 to 40% too narrow, by our tests, and can be under half the real one."]}, "run_times": {"this_property": ["HSE06 single point (10 atoms, 49 k-points): 36 s on 16 vCPUs (AMD EPYC).", "HSE06 DFPT permittivity and Born charges with their ground state (10 atoms, 49 k-points): 13 min on 16 vCPUs (AMD EPYC).", "Together these used 3.5 vCPU-hours."]}}